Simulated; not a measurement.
{"formula": "Hf3SiN", "space_group": "Cmcm", "property": "relaxed structure and formation energy", "method": {"name": "r²SCAN", "program": "dft", "known_error": "On compounds other than oxides and halides in our tests, it missed measured formation enthalpies by 0.06 eV per atom and volumes by 1.6% on average. Its competing phases and elements may have used one too. Put on one zero, their energies agreed within 0.13 meV per atom in nine of ten, but about one magnetic run in fifty ended in another state."}, "notes": ["A learned potential took the relaxation's first steps, and DFT finished it. No distortion of lower symmetry was looked for, except any that an order of spins or orbitals brings, so the crystal may be unstable against one.", "The values with spin–orbit coupling rest on a further run, with no atom moved. All the others leave it out.", "The hull is built from a list of measured and predicted phases of these elements, in the same method. Most of those were relaxed by a learned potential and then loosely by DFT, which in a few left the potential's cell as it was.", "In our tests the cohesive energies of 22 transition metals missed by 0.4 eV per atom on average, and a compound carries its elements' errors in proportion.", "The states at the Fermi level are averaged over about 0.1 eV.", "A label such as Hf1 counts that element's sites, in the structure's order.", "The formation energy is relative to hcp Hf, diamond Si and N₂ molecules.", "Our list of phases has no other structure of this formula, so none was compared."], "structure": {"cell": {"a": 3.405, "b": 10.983, "c": 8.46}, "sites": [["Hf", "4c", 0, 0.0579, 0.25], ["Hf", "8f", 0, 0.3674, 0.054], ["Si", "4c", 0, 0.7453, 0.25], ["N", "4a", 0, 0, 0]], "relaxed_in": "r²SCAN", "before_relaxation": {"source": "a calculated one, made by putting other elements into a structure from the Materials Project or the Crystallography Open Database and relaxing it with the learned potential PET-OMat", "space_group": "Cmcm", "cell": {"a": 3.394, "b": 10.995, "c": 8.536}, "sites": [["Hf", "4c", 0, 0.0537, 0.25], ["Hf", "8f", 0, 0.3662, 0.0514], ["Si", "4c", 0, 0.744, 0.25], ["N", "4a", 0, 0, 0]]}}, "values": {"formation_energy_eV_per_atom": -1.247, "energy_above_hull_meV_per_atom": 0, "cohesive_energy_eV_per_atom": 6.96, "band_gap_eV": 0.0, "states_at_fermi_level_per_eV_per_atom": 0.4, "unenhanced_sommerfeld_coefficient_mJ_per_K2_per_mol_of_atoms": 0.94, "density_g_per_cm3": 12.13, "volume_Å3_per_atom": 15.82, "magnetic_order": "none", "formation_energy_with_spin_orbit_eV_per_atom": -1.249, "band_gap_with_spin_orbit_eV": 0.0, "states_at_fermi_level_with_spin_orbit_per_eV_per_atom": 0.39, "dimensions_of_bonding": 3, "is_polar": false, "nearest_neighbours_Å": {"Hf–N": 2.21, "Hf–Si": 2.67}, "neighbours": {"Hf1": "2 N at 2.21 Å (147° apart), 2 Si at 2.67 Å and 10 Hf (4 at 3.17, 4 at 3.19 and 2 at 3.40 Å)", "Hf2": "2 N at 2.29 Å (96° apart), 3 Si (2 at 2.73 and 1 at 2.85 Å) and 10 Hf at 3.05 to 3.40 Å", "Si": "8 Hf (2 at 2.67, 4 at 2.73 and 2 at 2.85 Å)", "N": "6 Hf (2 at 2.21 and 4 at 2.29 Å) [NHf₆ octahedron, angles 84 to 96°]"}, "shortest_distances_of_other_pairs_Å": {"Si–Si": 3.4}, "lowest_mixture_of_other_formulas": [{"formula": "Hf2Si", "space_group": "I4/mcm", "share_of_atoms": 0.6, "formation_energy_eV_per_atom": -0.789, "structure_is_from": "the Materials Project"}, {"formula": "HfN", "space_group": "P6_3/mmc", "share_of_atoms": 0.4, "formation_energy_eV_per_atom": -1.918, "structure_is_from": "OQMD"}], "energy_above_that_mixture_meV_per_atom": -6}, "notes_on_the_results": {"notes": ["The HfN in the mixture lies 39 meV per atom below a measured form, which is in space group Fm-3m (COD 1539063).", "The relaxed crystal is itself among the listed phases, one from Alexandria.", "No lower state came from starting with parallel spins."]}, "run_times": {"relaxation_and_ground_state": ["r²SCAN single point, 5 runs (10 atoms): from 12 s (240 k-points, light settings) to 30 s (576 k-points) on 4 vCPUs (AMD EPYC), summing to 95 s.", "r²SCAN relaxation (10 atoms, 288 k-points, 5 steps): 13 s on 16 vCPUs (AMD EPYC).", "r²SCAN single point with band energies (10 atoms, 288 k-points, bands at 238 k-points): 16 s on 16 vCPUs (AMD EPYC).", "r²SCAN single point with density of states (10 atoms, 108 k-points, 864-point k-mesh for the density of states): 8 s on 16 vCPUs (AMD EPYC).", "r²SCAN+SOC single point with density of states (10 atoms, 108 k-points, 864-point k-mesh for the density of states): 33 s on 16 vCPUs (AMD EPYC).", "Together these used 25 vCPU-minutes."]}}